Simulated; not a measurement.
{"formula": "La2ZnCoO6", "space_group": "R-3", "property": "refractive index and optical absorption", "method": {"name": "r²SCAN+U by independent particles, moved to HSE06's gap, without excitons, local fields, phonons or spin–orbit coupling", "program": "dft", "known_error": "We have no test on magnets, and in our tests on 54 other crystals with direct gaps over 1.2 eV, it missed the refractive index measured below the gap by 3% on average."}, "notes": ["In a magnet one shift for all transitions is crude, and those within an ion's own shell, which colour many such crystals, are missing. r²SCAN+U misplaces the f levels of La, so the transitions from or to them are unreliable.", "The onsets share the error of HSE06's gap. In our tests on 44 magnetic insulators of 3d metals, HSE06 missed the measured gap, mostly an edge of absorption, by 0.7 eV on average, and was usually too wide.", "The remaining notes are on the crystal's structure and ground state.", "In our tests on oxides, the gap in r²SCAN with a U missed measured ones by 0.5 eV on average, and was about as often too wide as too narrow.", "r²SCAN+U can choose the wrong magnetic order, or give one to a crystal that really has none."], "caution": "The crystal's structure or ground state is in some doubt; see the notes after the results.", "values": {"refractive_index_at_long_wavelengths": 2.55, "electronic_permittivity": 6.52, "refractive_index_at_589_nm": 2.85, "refractive_index_at_589_nm_by_polarisation": {"across c": 2.87, "along c": 2.81}, "birefringence_at_long_wavelengths": 0.039, "birefringence_at_589_nm": 0.056, "abbe_number": null, "onset_of_direct_absorption_at_1_per_μm_eV": 2.51, "onset_above_band_gap_eV": 0.02, "onset_of_direct_absorption_at_10_per_μm_eV": 2.78, "direct_absorption_at_589_nm_per_μm": 0, "efficiency_of_an_ideal_solar_cell_0.5_μm_thick_by_direct_absorption_percent": 12.3}, "structure": {"cell": {"a": 5.52, "c": 13.184}, "sites": [["La", "6c", 0, 0, 0.2507], ["Zn", "3a", 0, 0, 0], ["Co", "3b", 0, 0, 0.5], ["O", "18f", 0.0161, 0.449, 0.2478]], "relaxed_in": "r²SCAN+U (U = 2.3 eV on Co)", "starting_structure": "a calculated one from the Open Quantum Materials Database"}, "ground_state": {"method": "r²SCAN+U", "program": "dft", "energy_above_hull_meV_per_atom": 0, "magnetic_order": "antiferromagnetic"}, "notes_on_the_results": {"notes": ["Every transition is moved up by 0.89 eV, which makes the least direct gap 2.49 eV, as in HSE06. That is also its band gap, to within 0.02 eV.", "The transition across r²SCAN+U's least direct gap is weak: its Kane energy 2|p|²/m is 0.22 eV, as a mean over polarisations (0.27 across c and 0.10 along c). The first transition at that point whose mean Kane energy is 1 eV or more lies 0.78 eV higher.", "The polarisations' onsets lie close together: their spread, from where one reaches 1 per μm to where all do, is 0.05 eV.", "Up to 9 eV, the mean ε₂, smoothed, has peaks of 12 at 3.4 eV and 4.0 at 7.3 eV.", "The mean index rises by 0.4822 from 656 to 486 nm, for an Abbe number of 3.8, which doesn't count, since the crystal absorbs at or near those wavelengths.", "Sunlight (AM1.5G) offers 6.4 mA/cm² above the band gap of 2.48 eV, of which a film 500 nm thick on a mirror, with no reflection at its front, absorbs 6.1. With only the radiative loss of a perfect absorber with that gap, a film's efficiency would be 12.3%.", "The remaining notes are on the crystal's structure and ground state.", "The crystal's relaxation moved far from the starting structure.", "The crystal's relaxation began in space group P-1 with 10 atoms in the primitive cell, and ended within 0.03 Å of the higher symmetry of space group R-3."]}, "run_times": {"this_property": ["HSE06 single point with band energies (20 atoms, 32 k-points, bands at 3 k-points, spin-polarised): 88 s on 16 vCPUs (AMD EPYC).", "r²SCAN+U single point with independent-particle optics, 2 runs (20 atoms, 196 k-points, spin-polarised): 2.5 min (1 k-point for the optics, 86 empty bands) and 49 min (112 empty bands) on 16 vCPUs (AMD EPYC).", "Together these used 14 vCPU-hours."]}}